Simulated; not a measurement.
{"reaction": "InEt3 + H2O → InEt2(OH) + C2H6", "what": "Exchange of Et in triethylindium with H2O, in the gas", "ligands": {"Et": "ethyl", "OH": "hydroxo"}, "about": "Each species is calculated as one uncharged molecule in vacuum, in its lowest form found, whatever its form in a real solid, liquid or vapour. Molecules are chosen to fill series, and some have never been made.", "series": ["Exchange of Et in MEt3 with H2O, in the gas", "Exchange of X in InX3 with H2O, in the gas", "Exchange of Et in InEt3 with a co-reactant, in the gas"], "method": {"program": "The DFT code, in Gaussian basis sets, with all electrons and scalar relativity (X2C).", "structures": "Shapes, conformers and spins were searched with the learned potential OrbMol-v2. The lowest few of each spin were then relaxed in PBE0-D3(BJ), which also gave the harmonic vibrations. That used x2c-TZVPPall on C and H, and the energies' basis on other atoms.", "energies": "Single points on those structures, each with a search for lower electronic states, in x2c-TZVPPall (quadruple zeta from K on) with added diffuse functions, and with no counterpoise correction. Open shells are unrestricted, and so is a singlet where that lowers it. Each species has the spin that is lowest in ωB97M-V, which is the main method. ωB97M(2) is a double hybrid.", "CCSD(T)": "On restricted Hartree–Fock orbitals, in x2c-TZVPPall, plus MP2's change on going to x2c-QZVPPall with added diffuse functions. Hf to Hg instead have cc-pwCVTZ-PP and cc-pwCVQZ-PP, with core potentials. The valence is correlated, with any shells just under it, and the rest is frozen. It isn't extrapolated to a complete basis.", "thermal_terms": "An ideal gas at 1 bar, of rigid rotors with PBE0-D3(BJ)'s unscaled harmonic vibrations. The entropy of modes under about 100 cm⁻¹ is damped by Grimme's formula. Only one conformer counts, so entropies and free energies of floppy molecules are rough. All the methods share these terms, and the spin–orbit shift.", "charges_and_bond_orders": "Intrinsic charges and spin populations come from the DFT code's own form of intrinsic atomic orbitals, and bond orders are Wiberg–Mayer indices in similar orbitals.", "spin_orbit_coupling": "Its shift is that of self-consistent two-component PBE0, in a triple-zeta basis with spin–orbit core potentials on heavy atoms. A light degenerate radical has its first-order lowering instead, and a free F, Cl or Br atom has its hydride's shift plus that lowering (an atom's from the DFT code's built-in PBE atom)."}, "check_against_measurements": "This reaction counts as unchecked, as the check had too few cases like it. On 30 measured exchange enthalpies (nearly all the mean, per ligand, of replacing all of a centre's halides, methyls or hydrides with HF or water), ωB97M-V is off by a mean of 5 kJ/mol (11%), and passes the marks that were set beforehand.", "check_of_the_search": "Of 139 random reactions that were searched again, with 2.5 times the effort and other random starts, 0 of 263 species and 2 of 32 saddles came out over 4 kJ/mol lower. The largest fall in a barrier was 41 kJ/mol (13%). The reaction enthalpies moved by a mean of 0.1 kJ/mol (0.04%). That leaves out 1 whose repeat hadn't ended.", "products_less_reactants": {"enthalpy_at_298_K_kJ_per_mol": {"ωB97M-V": -77.9, "PBE0-D3(BJ)": -74.8, "r²SCAN-D4": -88.4, "ωB97M(2)": -82.1, "CCSD(T)": -77.6}, "agreement": "The 5 values agree on its sign. They span 14 kJ/mol, or 17% of ωB97M-V's.", "its_parts_kJ_per_mol": {"ωB97M-V electronic energy": -81.6, "spin–orbit shift": 0.3, "PBE0-D3(BJ) zero-point energy": 7.6, "heating to 298 K": -4.1}, "PBE0-D3(BJ)_entropy_at_298_K_J_per_mol_K": 2, "ωB97M-V_Gibbs_energy_at_1_bar_kJ_per_mol": {"298 K": -78, "500 K": -80, "700 K": -82}, "D3(BJ)_dispersion's_part_of_PBE0's_value_kJ_per_mol": 5.1}, "barrier": {"path": "One step, in the reactant's spin, in which one molecule of the co-reactant binds to the centre, and passes a hydrogen to the leaving ligand's donor atom. No other mechanism was searched, and one may be faster. Any complex of the two reactants isn't calculated here. Where a Lewis acid meets a base such as NH3 or H2O, the barrier from their complex can be higher by 100 kJ/mol or more.", "search": "It's the lowest found in 32 tries with the learned potential OrbMol-v2, refined in PBE0-D3(BJ). Only the potential's own saddle, which lies close by, was followed downhill to both sides.", "check_against_measurements": "This kind of step is unchecked, as the check had no such case. A check on 9 measured activation energies (of β-hydride elimination from alkyls of B, Al and Ga, and of the decay of SiH4, Si2H6 and GeH4) missed its marks, as only 5 gave a saddle in PBE0. With ωB97M-V added for such saddles, 9 of the same cases give one, and ωB97M-V is off by a mean of 10 kJ/mol (6.3%), and most on Si2H6, whose saddle lies under its products. Its changes between like molecules are 83% off, and too few are clear for a verdict.", "from_the_separate_reactants_to_the_saddle_without_tunnelling": {"enthalpy_at_298_K_kJ_per_mol": {"ωB97M-V": 33.5, "PBE0-D3(BJ)": 26.6, "r²SCAN-D4": 12.2, "ωB97M(2)": 34.6, "CCSD(T)": 37.0}, "agreement": "The 5 values agree on its sign. They span 25 kJ/mol, or 74% of ωB97M-V's.", "its_parts_kJ_per_mol": {"ωB97M-V electronic energy": 39.7, "spin–orbit shift": 0.4, "PBE0-D3(BJ) zero-point energy": -0.9, "heating to 298 K": -5.8}, "PBE0-D3(BJ)_entropy_at_298_K_J_per_mol_K": -154, "ωB97M-V_Gibbs_energy_at_1_bar_kJ_per_mol": {"298 K": 79, "500 K": 110, "700 K": 141}, "D3(BJ)_dispersion's_part_of_PBE0's_value_kJ_per_mol": -11.1}, "saddle_in_PBE0-D3(BJ)": {"imaginary_wavenumber_cm⁻¹": 1311, "breaking": [{"bond": "O–H", "length_Å": 1.212, "order": 0.42}, {"bond": "In–C", "length_Å": 2.449, "order": 0.35}], "forming": [{"bond": "C–H", "length_Å": 1.449, "order": 0.38}, {"bond": "In–O", "length_Å": 2.238, "order": 0.37}], "moving_hydrogen's_intrinsic_charge_e": 0.31, "centre's_intrinsic_charge_e": 1.02, "atoms_Å": "In 0.000 0.000 0.000; C -1.751 2.295 1.121; C -0.420 2.078 0.415; H -1.785 1.790 2.090; H -1.944 3.355 1.308; H -2.589 1.911 0.535; H 0.407 2.470 1.012; H -0.392 2.618 -0.534; C -2.135 -2.478 -1.025; C -2.158 -1.074 -0.432; H -2.989 -2.679 -1.678; H -1.232 -2.648 -1.617; H -2.141 -3.235 -0.238; H -2.176 -0.330 -1.245; H -3.106 -0.881 0.085; C 1.697 -2.568 -0.208; C 1.477 -1.253 -0.944; H 2.443 -3.189 -0.715; H 2.043 -2.409 0.815; H 0.777 -3.152 -0.137; H 1.137 -1.431 -1.968; H 2.408 -0.687 -1.024; O -0.700 -1.170 1.775; H -1.477 -1.148 0.844; H -1.054 -0.679 2.519"}}, "rates": {"method": "Transition-state theory for this one path, with no tunnelling or recrossing, for a free precursor molecule in 100 Pa of the co-reactant. It's capped where the step or its reverse would outrun the collisions of hard spheres 5 Å across. Where the two bind by over about 90 kJ/mol, most of the precursor can be held as their complex, and reacts more slowly than this. It's the forward rate alone, in the high-pressure limit, so a small molecule at a reactor's pressure can be far slower, and a surface far faster. The rates aren't checked against measurements, and an error of 10 kJ/mol changes one 8-fold at 300 °C. The methods share their entropies, whose error can be tenfold too, and isn't in the spread.", "200 °C": {"log10_of_the_rate_per_s": {"ωB97M-V": -1.7, "PBE0-D3(BJ)": -1.0, "r²SCAN-D4": 0.6, "ωB97M(2)": -1.9, "CCSD(T)": -2.1}, "spread_across_methods_in_powers_of_ten": 2.7, "in_ωB97M-V": {"set_by": "the saddle", "ΔH_kJ_per_mol": 34, "log10_of_the_prefactor_of_exp(−ΔH/RT)_per_s": 2.0}}, "300 °C": {"log10_of_the_rate_per_s": {"ωB97M-V": -1.0, "PBE0-D3(BJ)": -0.4, "r²SCAN-D4": 0.9, "ωB97M(2)": -1.1, "CCSD(T)": -1.3}, "spread_across_methods_in_powers_of_ten": 2.3, "in_ωB97M-V": {"set_by": "the saddle", "ΔH_kJ_per_mol": 34, "log10_of_the_prefactor_of_exp(−ΔH/RT)_per_s": 2.1}}, "400 °C": {"log10_of_the_rate_per_s": {"ωB97M-V": -0.5, "PBE0-D3(BJ)": 0.1, "r²SCAN-D4": 1.2, "ωB97M(2)": -0.6, "CCSD(T)": -0.7}, "spread_across_methods_in_powers_of_ten": 1.9, "in_ωB97M-V": {"set_by": "the saddle", "ΔH_kJ_per_mol": 35, "log10_of_the_prefactor_of_exp(−ΔH/RT)_per_s": 2.2}}}, "species": [{"species": "InEt3", "name": "triethylindium", "formula": "C6H15In", "spin": "singlet", "starts_relaxed": {"by the learned potential": 32, "by DFT, until clearly higher": 3}, "in_PBE0-D3(BJ)": {"bonds_to_the_centre": [{"ligand": "Et", "count": 3, "distances_Å": {"In–C": 2.179}, "bond_order": 0.83, "relaxed_force_constant_N_per_m": 174, "ligand's_intrinsic_charge_e": -0.31}], "angles_degrees": {"C–In–C": [120]}, "centre's_charge_e": {"intrinsic": 0.94, "Bader": 1.2}, "dipole_moment_D": 0.06, "highest_filled_level_eV": -6.42, "orbital_gap_eV": 5.51, "zero_point_energy_kJ_per_mol": 505.0, "entropy_at_298_K_J_per_mol_K": 463, "strongest_harmonic_infrared_bands_[cm⁻¹,km/mol]": [[484, 91], [3023, 200], [3037, 52], [3084, 103], [3106, 122]], "atoms_Å": "In 0.000 0.000 0.000; C -1.177 2.696 1.109; C 0.153 2.005 0.838; H -1.796 2.124 1.804; H -1.046 3.693 1.542; H -1.763 2.819 0.195; H 0.740 1.920 1.759; H 0.771 2.600 0.158; C -1.951 -2.257 -0.988; C -1.944 -0.967 -0.178; H -2.946 -2.712 -1.033; H -1.630 -2.090 -2.019; H -1.274 -3.004 -0.567; H -2.639 -0.236 -0.601; H -2.301 -1.150 0.841; C 3.069 -0.205 -0.645; C 1.798 -1.044 -0.652; H 3.945 -0.779 -0.968; H 2.990 0.657 -1.312; H 3.292 0.187 0.350; H 1.909 -1.920 -0.004; H 1.600 -1.446 -1.650"}}, {"species": "H2O", "name": "water", "formula": "H2O", "smiles": "O", "spin": "singlet"}, {"species": "InEt2(OH)", "name": "diethyl(hydroxo)indium", "formula": "C4H11InO", "spin": "singlet", "starts_relaxed": {"by the learned potential": 32, "by DFT, until clearly higher": 3}, "in_PBE0-D3(BJ)": {"bonds_to_the_centre": [{"ligand": "Et", "count": 2, "distances_Å": {"In–C": 2.154}, "bond_order": 0.85, "relaxed_force_constant_N_per_m": 187, "ligand's_intrinsic_charge_e": -0.26}, {"ligand": "OH", "count": 1, "distances_Å": {"In–O": 2.017}, "bond_order": 0.78, "relaxed_force_constant_N_per_m": 258, "ligand's_intrinsic_charge_e": -0.52}], "angles_degrees": {"C–In–C": [141], "C–In–O": [106, 112]}, "centre's_charge_e": {"intrinsic": 1.06, "Bader": 1.35}, "dipole_moment_D": 2.59, "highest_filled_level_eV": -6.9, "orbital_gap_eV": 6.12, "zero_point_energy_kJ_per_mol": 373.1, "entropy_at_298_K_J_per_mol_K": 426, "strongest_harmonic_infrared_bands_[cm⁻¹,km/mol]": [[363, 69], [558, 89], [738, 92], [3032, 104], [3094, 50]], "atoms_Å": "In 0.000 0.000 0.000; C -1.991 -0.203 2.336; C -1.348 -1.090 1.277; H -1.241 0.336 2.918; H -2.598 -0.790 3.032; H -2.646 0.549 1.891; H -2.098 -1.593 0.663; H -0.753 -1.881 1.743; C 1.642 1.226 -2.328; C 0.784 0.009 -2.016; H 1.084 2.158 -2.215; H 2.510 1.291 -1.668; H 2.021 1.201 -3.355; H 1.351 -0.916 -2.148; H -0.067 -0.060 -2.698; O 0.742 1.509 1.112; H 1.365 2.073 0.653"}}, {"species": "C2H6", "name": "ethane", "formula": "C2H6", "smiles": "CC", "spin": "singlet"}], "run_times": ["search over shapes, conformers and spins, with the learned potential OrbMol-v2, 4 runs (3 to 22 atoms): 12 to 313 s each on 4 vCPUs (AMD EPYC, Intel Xeon).", "PBE0-D3(BJ) relaxations and vibrations, in the DFT code, 2 runs (17 to 22 atoms): 137 to 165 s each on 8 vCPUs (AMD EPYC).", "single points in four functionals, with PBE0's charges and bond orders, in the DFT code, 3 runs (17 to 25 atoms): 92 to 108 s each on 8 vCPUs (AMD EPYC).", "PBE0-D3(BJ) relaxations and vibrations, in the DFT code, 2 runs (3 to 8 atoms): 7 to 12 s each on 4 vCPUs (AMD EPYC).", "single points in four functionals, with PBE0's charges and bond orders, in the DFT code, 2 runs (3 to 8 atoms): 13 to 19 s each on 4 vCPUs (AMD EPYC).", "PBE0 single points without and with spin–orbit coupling, in the DFT code, 2 runs (22 to 25 atoms): 8 to 12 s each on 8 vCPUs (AMD EPYC).", "CCSD(T) in a triple-zeta basis, and MP2 in a quadruple-zeta one, in the DFT code, 2 runs (22 to 25 atoms): 199 to 356 s each on 32 vCPUs (AMD EPYC).", "PBE0 single points without and with spin–orbit coupling, in the DFT code, 3 runs (3 to 17 atoms): 3 to 8 s each on 4 vCPUs (AMD EPYC).", "CCSD(T) in a triple-zeta basis, and MP2 in a quadruple-zeta one, in the DFT code, 2 runs (3 to 8 atoms): 3 to 8 s each on 4 vCPUs (AMD EPYC).", "CCSD(T) in a triple-zeta basis, and MP2 in a quadruple-zeta one, in the DFT code (17 atoms): 145 s on 16 vCPUs (AMD EPYC).", "search for the saddle point, with the learned potential OrbMol-v2 (25 atoms): 374 s on 4 vCPUs (AMD EPYC).", "PBE0-D3(BJ) saddle search and vibrations, in the DFT code (25 atoms): 121 s on 8 vCPUs (AMD EPYC)."]}